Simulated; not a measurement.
{"formula": "CsK2BiCl6", "space_group": "C2/c", "property": "spin–orbit splittings at the band edges", "method": {"name": "r²SCAN with spin–orbit coupling", "program": "dft", "known_error": "In our tests on 11 semiconductors with no atom heavier than tellurium, r²SCAN's split-off energies were typically 5% under the measured ones (in Carrier and Wei, arXiv:cond-mat/0403409), while its gaps are usually too narrow, and its spin splittings have had only one test against measurement (Sakano et al., arXiv:1205.3005)."}, "notes": ["The bands, and so the gap, were made self-consistent with spin–orbit coupling, with no atom moved.", "The crystal has an inversion, which with time reversal keeps every level twofold, so no band's spins are split.", "Coordinates of k are in the reciprocal axes of the conventional cell.", "The remaining notes are on the crystal's structure and ground state.", "Without spin–orbit coupling, the gap in r²SCAN+rVV10 of a compound of Pb, Bi or Po can be far wider than the real one, as it is in PbTe and Bi₂Te₃.", "With spin–orbit coupling a gap in r²SCAN+rVV10 is usually too narrow, so it needn't be nearer the real one than the gap without."], "caution": "The crystal's structure or ground state is in some doubt; see the notes after the results.", "values": {"r²SCAN_gap_without_the_coupling_eV": 4.29, "r²SCAN_gap_with_the_coupling_eV": 3.18, "valence_top_at": "near k = (0.87, 0.21, 0)", "conduction_bottom_at": "Γ", "valence_spin_splitting_meV": 0, "valence_spin_splitting_coefficient_α_eV_Å": 0, "conduction_spin_splitting_meV": 0, "conduction_spin_splitting_coefficient_α_eV_Å": 0}, "structure": {"cell": {"a": 25.567, "b": 7.695, "c": 12.699, "beta": 99.02}, "sites": [["Cs", "8f", 0.0513, 0.2298, 0.9293], ["K", "8f", 0.1584, 0.1863, 0.6418], ["K", "8f", 0.1609, 0.3203, 0.2988], ["Bi", "4c", 0.25, 0.25, 0], ["Bi", "4e", 0, 0.2829, 0.25], ["Cl", "8f", 0.0596, 0.2631, 0.443], ["Cl", "8f", 0.066, 0.0414, 0.186], ["Cl", "8f", 0.065, 0.4619, 0.6971], ["Cl", "8f", 0.1738, 0.0173, 0.9264], ["Cl", "8f", 0.1707, 0.4687, 0.0261], ["Cl", "8f", 0.2496, 0.3885, 0.8004]], "relaxed_in": "r²SCAN+rVV10", "starting_structure": "a measured one from the Crystallography Open Database"}, "ground_state": {"method": "r²SCAN+rVV10", "program": "dft", "energy_above_hull_meV_per_atom": 0, "magnetic_order": "none"}, "notes_on_the_results": {"notes": ["Without the coupling, neither edge is a threefold level that lies clear of the other bands, so no split-off energy is given.", "The remaining notes are on the crystal's structure and ground state.", "The ground state's band edges weren't searched for again with spin–orbit coupling, so its gap with that may be too wide."]}, "run_times": {"this_property": ["r²SCAN single point (40 atoms, 9 k-points): 24 s on 4 vCPUs (AMD EPYC).", "r²SCAN single point (40 atoms, 36 k-points): 15 s on 16 vCPUs (AMD EPYC).", "r²SCAN single point with band energies, 3 runs (40 atoms, 9 k-points): from 18 s (bands at 13 k-points) to 20 s (bands at 19 k-points) on 16 vCPUs (AMD EPYC), summing to 57 s.", "r²SCAN+SOC single point with band energies (40 atoms, 9 k-points, with a search for the band edges over many further k-points): 60 s on 16 vCPUs (AMD EPYC).", "Together these used 37 vCPU-minutes."]}}